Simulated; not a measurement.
{"fragment": "HCHO", "formula": "CH2O", "face": "Mo(110)", "about": "Part of a network of reactions for the thermal atomic layer deposition of Mo on itself. The slab was cut from the crystal at rev-vdW-DF2's lattice (a = 3.149 Å), and is 6.7 Å thick, with its lowest 50% of atoms held. In rev-vdW-DF2's tests of this slab with Cl, CO and an adatom, a finer k-mesh than the energies' moved an energy of adsorption by up to 0.03 eV (1.5%), a wider cell (where the site was the same) by 0.02 eV (0.8%), and more held layers by 0.02 eV (0.9%), where the percentages are of those energies' mean size. ", "method": "Plane-wave PAW DFT. rev-vdW-DF2 made the structures and vibrations, from starts that learned potentials proposed, and r²SCAN+rVV10, optB88-vdW and RPBE are single points on those structures. optB88-vdW is close kin to rev-vdW-DF2, so their agreement shows little, and RPBE has no dispersion, so it binds large fragments too weakly. A star marks what is adsorbed. Each fragment is alone in its cell on a clean face, where a film that grows is crowded and rough. Energies are electronic, with no zero-point energy unless they say so. The slab is Mo64, with its lowest 32 atoms held, in a cell of 1.12 nm² by 22.5 Å, with a dipole correction. Its k-mesh is 2×2 shifted for structures and 3×3 for energies, which are extrapolated from a Gaussian smearing of 0.2 eV. Each energy had a search for lower electronic states. rev-vdW-DF2's also tested for a magnet, and the other methods have spin only where it found one. Free molecules and solids were relaxed in rev-vdW-DF2 too, in cells and meshes of their own, and each method has one cutoff for them and the slab. Atoms count as bonded within 1.22 times the sum of their covalent radii plus 0.1 Å, and hollows of different stacking aren't told apart. Wavenumbers are with the slab held still, so by the reduced mass the stretch of a bond to one of its atoms is too low, by up to about half where that atom is much the lighter.", "search": "The learned potential PET-MAD relaxed 40 starts, which were made by docking it at random sites. It then tried 16 changes to the lowest. Another learned potential relaxed 96 more starts. DFT relaxed 5 of the proposed structures.", "known_errors": ["Against 9 binding energies of H, O and small molecules on Ru, Rh and Ir, derived from measurements, the mean absolute error was 0.33 eV (29% of the mean size) in rev-vdW-DF2, 0.49 (43%) in r²SCAN+rVV10, 0.33 (29%) in optB88-vdW and 0.29 (25%) in RPBE. In rev-vdW-DF2, all of them were too strong. RPBE's error is mostly that of NH₃ and two alkanes, which it binds too weakly or not at all. In rev-vdW-DF2, 7 differences between them of over 0.2 eV (0.61 on average) were 25% off, and 100% had the right sign. So rev-vdW-DF2 missed our pass mark (0.2 eV and 25%, with differences under 50% off and 85% right in sign). Trends between faces are barely tested. No measured case had a halogen, a precursor or a large ligand, or was on Mo or a compound.", "A random 75 early fragments were searched again, about three times as hard and from another seed. In rev-vdW-DF2 that found a state over 0.1 eV lower (3% of a mean formation energy) in 6 of them, by at most 0.8 eV. The larger ones among them had had about 50 to 65 starts on PET-MAD, where later ones have 112."], "adsorption_energy_eV": {"reaction": "HCHO(g) → HCHO*", "rev-vdW-DF2": -2.39, "r²SCAN+rVV10": -2.68, "optB88-vdW": -2.33, "RPBE": -1.57, "range": "1.11 eV, 49% of their mean size (0.35 eV without RPBE)", "signs": "agree"}, "formation_energy_eV": {"reaction": "CH4(g) + H2O(g) → HCHO* + 2 H2(g)", "rev-vdW-DF2": -0.06, "r²SCAN+rVV10": -0.07, "optB88-vdW": -0.07, "RPBE": 0.8, "range": "0.87 eV, 348% of their mean size (0.01 eV without RPBE)", "signs": "differ, but only by RPBE's"}, "desorption": {"about": "Whole, by detailed balance with an ideal gas, assuming that every collision sticks with no barrier, on 15 sites a nm². It may react sooner. The adsorbate's atoms vibrate harmonically on a rigid slab, with imaginary modes and those under 50 cm⁻¹ raised to that, which understates the entropy of what is loosely bound.", "°C": [200, 300, 400], "rev-vdW-DF2_zero_point_change_on_adsorbing_eV": 0.04, "free_energy_of_adsorption_at_10_Pa_eV": {"rev-vdW-DF2": [-1.12, -0.86, -0.6], "r²SCAN+rVV10": [-1.41, -1.14, -0.89], "optB88-vdW": [-1.06, -0.8, -0.54], "RPBE": [-0.29, -0.03, 0.23]}, "log10_rate_constant_per_s": {"rev-vdW-DF2": [-7.7, -3.4, -0.4], "r²SCAN+rVV10": [-10.8, -5.9, -2.5], "optB88-vdW": [-7.1, -2.9, 0.0], "RPBE": [1.0, 3.8, 5.8], "range": [11.8, 9.7, 8.3], "range_without_RPBE": [3.7, 3.0, 2.5]}}, "in_rev-vdW-DF2": {"bonded": "C to 3 Mo; H to 1 Mo; O to 2 Mo", "bonds_to_the_slab_Å": {"C1–Mo(s)": [2.28, 2.44, 2.56], "H2–Mo(s)": [2.08], "O4–Mo(s)": [2.08, 2.21]}, "own_bonds_Å": {"C1–H2": 1.15, "C1–H3": 1.1, "C1–O4": 1.44}, "bader_charge_e": -0.99, "bader_charges_e": {"C1": -0.01, "H2": -0.01, "H3": 0.07, "O4": -1.04}, "work_function_eV": {"clean": 4.84, "with_it": 4.66}, "d_band_centre_of_the_bonded_atoms_when_clean_eV": -0.21, "largest_move_of_a_slab_atom_Å": 0.1, "wavenumbers_cm-1": "169 226 327 400 446 522 828 1064 1139 1367 2423 2937", "poses_and_their_eV_above_it_on_the_structures_mesh": [["C to 3 Mo; H to 1 Mo; O to 2 Mo", 0.0], ["C to 2 Mo; H to 1 Mo; O to 2 Mo", 0.3], ["C to 1 Mo; O to 3 Mo", 0.48]], "structure_Å": "C1 0.00 0.00 1.73; H2 -0.89 -0.66 2.04; H3 0.71 -0.11 2.57; O4 -0.48 1.36 1.65; Mo(s) -1.13 -0.95 -0.01; Mo(s) 1.58 -0.83 0.07; Mo(s) 0.78 1.75 0.04; Mo(s) -2.00 1.75 0.09"}, "run_times": ["a search for a fragment's poses with the learned potential PET-MAD (68 atoms): 79 s on 16 vCPUs (AMD EPYC).", "relaxations with a learned potential, and not DFT (68 atoms): 17 s on one shared H100.", "rev-vdW-DF2 relaxation of a slab, 6 runs (64 to 68 atoms): 29 to 131 s each on 16 vCPUs (AMD EPYC).", "rev-vdW-DF2 single point on a slab, with a search for lower electronic states, 3 runs (64 to 68 atoms): 19 to 245 s each on 16 vCPUs (AMD EPYC).", "r²SCAN+rVV10 single point on a slab, with a search for lower electronic states, 2 runs (64 to 68 atoms): 116 to 123 s each on 16 vCPUs (AMD EPYC).", "optB88-vdW single point on a slab, with a search for lower electronic states, 2 runs (64 to 68 atoms): 37 to 42 s each on 16 vCPUs (AMD EPYC).", "RPBE single point on a slab, with a search for lower electronic states, 2 runs (64 to 68 atoms): 32 to 36 s each on 16 vCPUs (AMD EPYC).", "rev-vdW-DF2 force constants of an adsorbate by finite differences in the DFT code (68 atoms): 338 s on 16 vCPUs (AMD EPYC)."]}